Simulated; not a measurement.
{"formula": "WO3N2H4", "space_group": "P3_221", "property": "electronic permittivity and Born charges", "method": {"name": "HSE06 perturbation theory, with the ions held, on the structure from r²SCAN+U+rVV10 (U = 3 eV on W)", "program": "dft", "known_error": "In our tests of HSE06 on 19 crystals without moments, the electronic permittivity was typically 2% from the measured one, and at worst 35% too low, but no tested crystal was molecular or hydrogen-bonded."}, "notes": ["The indices and the reflectance, at normal incidence, hold well below the gap and above the vibrations, and the polarisability is by Clausius and Mossotti's relation. A single permittivity is a mean over directions, and the single index and the reflectance follow from the mean electronic permittivity. The principal indices are listed lowest first, and the birefringence is their spread.", "Tensors have x along a and y in the plane of a and b, and a Born tensor is that of the atom at its site's listed position, with a row for each direction of the field. An element's sites are numbered in the structure's order.", "The structure's stability wasn't tested in HSE06.", "The values leave out spin–orbit coupling.", "The remaining notes are on the crystal's structure and ground state.", "In our tests on oxides, the gap in r²SCAN with a U missed measured ones by 0.5 eV on average, and was about as often too wide as too narrow.", "With spin–orbit coupling a gap in r²SCAN+U+rVV10 is usually too narrow, so it needn't be nearer the real one than the gap without."], "structure": {"cell": {"a": 5.749, "c": 9.195}, "sites": [["W", "3a", 0.1915, 0, "2/3"], ["O", "3b", 0.7995, 0, "1/6"], ["O", "6c", 0.2378, 0.4936, 0.2527], ["N", "6c", 0.006, 0.2567, 0.7547], ["H", "6c", 0.1242, 0.4512, 0.7199], ["H", "6c", 0.184, 0.3883, 0.9457]], "relaxed_in": "r²SCAN+U+rVV10 (U = 3 eV on W)", "starting_structure": "a measured one from the Crystallography Open Database"}, "values": {"electronic_permittivity": 3.46, "refractive_index": 1.86, "principal_refractive_indices": [1.816, 1.816, 1.948], "birefringence": 0.132, "reflectance_below_the_gap": 0.091, "electronic_polarisability_Å3_per_formula_unit": 9.44, "electronic_permittivity_tensor": [[3.3, 0, 0], [0, 3.3, 0], [0, 0, 3.79]], "born_charges_e": [{"site": "W", "mean": 5.53, "tensor": [[4.37, 0, 0], [0, 5.07, -0.03], [0, -1.37, 7.15]]}, {"site": "O1", "mean": -2.44, "tensor": [[-0.88, 0, 0], [0, -1.93, -1.83], [0, -2.34, -4.51]]}, {"site": "O2", "mean": -1.71, "tensor": [[-1.06, -0.51, 0.14], [-0.65, -2.7, 0.71], [0.09, 0.63, -1.38]]}, {"site": "N", "mean": -0.66, "tensor": [[-0.85, 0.31, 0.02], [0.2, -0.75, 0.04], [0.05, 0.17, -0.38]]}, {"site": "H1", "mean": 0.41, "tensor": [[0.29, -0.15, 0.12], [0.04, 0.71, -0.27], [-0.03, -0.09, 0.22]]}, {"site": "H2", "mean": 0.42, "tensor": [[0.43, 0.31, 0.01], [0.21, 0.61, 0.02], [0.07, 0.1, 0.22]]}]}, "ground_state": {"method": "r²SCAN+U+rVV10", "program": "dft", "energy_above_hull_meV_per_atom": 101, "magnetic_order": "none"}, "run_times": {"this_property": ["HSE06 single point (30 atoms, 18 k-points): 20 s on 16 vCPUs (Intel Xeon).", "HSE06 DFPT permittivity and Born charges with their ground state (30 atoms, 18 k-points, further k-points of its own for the field's response): 33 s on 16 vCPUs (AMD EPYC).", "Together these used 14 vCPU-minutes."]}}